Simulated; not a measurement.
{"formula": "C9H11O3N", "space_group": "P1", "property": "spin–orbit splittings at the band edges", "method": {"name": "r²SCAN with spin–orbit coupling", "program": "dft", "known_error": "In our tests on 11 semiconductors with no atom heavier than tellurium, r²SCAN's split-off energies were typically 5% under the measured ones (in Carrier and Wei, arXiv:cond-mat/0403409), while its gaps are usually too narrow, and its spin splittings have had only one test against measurement (Sakano et al., arXiv:1205.3005)."}, "notes": ["The bands, and so the gap, were made self-consistent with spin–orbit coupling, with no atom moved.", "Coordinates of k are in the reciprocal axes of the conventional cell.", "The remaining notes are on the crystal's structure and ground state.", "In a crystal of molecules, the gap in r²SCAN+rVV10 was typically 35 to 45% narrower than by G₀W₀ in our tests."], "structure": {"cell": {"a": 4.741, "b": 6.445, "c": 7.276, "alpha": 92.09, "beta": 105.5, "gamma": 95.79}, "sites": [["C", "1a", 0, 0, 0], ["C", "1a", -0.0072, 0.6215, 0.9376], ["C", "1a", 0.0556, 0.2976, 0.4709], ["C", "1a", 0.0962, 0.0715, 0.2089], ["C", "1a", 0.2876, 0.2108, 0.596], ["C", "1a", 0.321, 0.9828, 0.334], ["C", "1a", 0.4151, 0.0516, 0.5261], ["C", "1a", 0.7282, 0.5585, 0.4318], ["C", "1a", 0.9623, 0.2285, 0.2788], ["H", "1a", 0.1885, 0.0078, 0.9405], ["H", "1a", 0.3051, 0.4054, 0.8146], ["H", "1a", 0.427, 0.8626, 0.2793], ["H", "1a", 0.5965, 0.9879, 0.6231], ["H", "1a", 0.5404, 0.4526, 0.3467], ["H", "1a", 0.6392, 0.7571, 0.9602], ["H", "1a", 0.6534, 0.6611, 0.5265], ["H", "1a", 0.7825, 0.2945, 0.1825], ["H", "1a", 0.8292, 0.6515, 0.3381], ["H", "1a", 0.8454, 0.1014, 0.9215], ["H", "1a", 0.8462, 0.4743, 0.9055], ["O", "1a", 0.2584, 0.6266, 0.9447], ["O", "1a", 0.3925, 0.2807, 0.782], ["O", "1a", 0.9408, 0.4481, 0.5537], ["N", "1a", 0.8558, 0.7857, 0.9628]], "relaxed_in": "r²SCAN+rVV10", "starting_structure": "a measured one from the Crystallography Open Database"}, "values": {"r²SCAN_gap_without_the_coupling_eV": 3.81, "r²SCAN_gap_with_the_coupling_eV": 3.81, "valence_top_at": "near k = (−0.31, 0.52, 0.37)", "conduction_bottom_at": "zone-boundary point k = (0, 0.5, 0)", "valence_spin_splitting_meV": 0, "conduction_spin_splitting_meV": 0, "conduction_spin_splitting_coefficient_α_eV_Å": "under 0.05"}, "ground_state": {"method": "r²SCAN+rVV10", "program": "dft", "energy_above_hull_meV_per_atom": 194, "magnetic_order": "none"}, "notes_on_the_results": {"notes": ["Without the coupling, neither edge is a threefold level that lies clear of the other bands, so no split-off energy is given.", "Spins at the valence edge: the band's two branches lie within 1 meV of each other. The edge is a valley away from the k-points at which time reversal makes them meet, so it has no linear coefficient.", "Spins at the conduction edge: the band's two branches lie within 1 meV of each other. Near the zone-boundary point k = (0, 0.5, 0) they have no splitting that is linear in k, or one with a coefficient under 0.05 eV Å."]}, "run_times": {"this_property": ["r²SCAN single point (24 atoms, 45 k-points): 14 s on 4 vCPUs (Intel Xeon).", "r²SCAN single point (24 atoms, 200 k-points): 8 s on 16 vCPUs (AMD EPYC).", "r²SCAN single point with band energies, 2 runs (24 atoms, 45 k-points): 5 s (bands at 46 k-points) and 6 s (bands at 185 k-points) on 16 vCPUs (AMD EPYC).", "r²SCAN+SOC single point with band energies (24 atoms, 45 k-points, with a search for the band edges over many further k-points): 19 s on 16 vCPUs (AMD EPYC).", "Together these used 11 vCPU-minutes."]}}